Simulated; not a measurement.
{"formula": "C16H16I2O14Zn2", "space_group": "C2", "property": "relaxed structure and formation energy", "method": {"name": "r²SCAN+rVV10", "program": "dft", "known_error": "On molecular and organic crystals with hydrogen in our tests, none with a Hubbard U, it put 14 formation energies 0.1 eV per atom below their measured enthalpies, and made volumes 5% too small, on average. Its competing phases and elements may have used one too. Put on one zero, their energies agreed within 0.13 meV per atom in nine of ten, but about one magnetic run in fifty ended in another state."}, "notes": ["The values with spin–orbit coupling rest on a further run, with no atom moved. All the others leave it out.", "The hull is built from a list of measured and predicted phases of these elements, in the same method. Most of those were relaxed by a learned potential and then loosely by DFT, which in a few left the potential's cell as it was.", "The formation energy leaves out zero-point energy, which matters with so much hydrogen.", "An organic compound can lie far above the hull and still keep, since its bonds change only over high barriers.", "The groups are judged by their atoms' distances, and leave out bonds to metals.", "A label such as Zn1 counts that element's sites, in the structure's order.", "Our list of phases has no other structure of this formula, so none was compared.", "The gap in r²SCAN+rVV10 is typically 20 to 30% too narrow, by our tests."], "structure": {"cell": {"a": 10.79, "b": 9.592, "c": 11.205, "beta": 98.89}, "sites": [["Zn", "2a", 0, 0.0063, 0], ["Zn", "2a", 0, 0.4265, 0], ["H", "4c", 0.0567, 0.8098, 0.3663], ["H", "4c", 0.1052, 0.1, 0.7731], ["H", "4c", 0.1141, 0.6718, 0.0384], ["H", "4c", 0.147, 0.3261, 0.8503], ["H", "4c", 0.1706, 0.5891, 0.1523], ["H", "4c", 0.1624, 0.1868, 0.6785], ["H", "4c", 0.1752, 0.0171, 0.3066], ["H", "4c", 0.2142, 0.455, 0.9213], ["C", "4c", 0.0268, 0.7453, 0.6463], ["C", "4c", 0.0452, 0.6505, 0.5568], ["C", "4c", 0.0835, 0.8517, 0.8486], ["C", "4c", 0.1126, 0.7583, 0.7518], ["C", "4c", 0.1522, 0.5667, 0.5763], ["C", "4c", 0.1756, 0.1978, 0.1273], ["C", "4c", 0.2214, 0.6775, 0.7673], ["C", "4c", 0.2407, 0.5805, 0.6797], ["O", "4c", 0.0127, 0.9575, 0.8209], ["O", "4c", 0.0956, 0.5969, 0.0924], ["O", "4c", 0.1076, 0.3019, 0.1313], ["O", "4c", 0.133, 0.4152, 0.8886], ["O", "4c", 0.1254, 0.8254, 0.9572], ["O", "4c", 0.1692, 0.1697, 0.764], ["O", "4c", 0.1621, 0.1032, 0.0469], ["I", "4c", 0.1813, 0.4178, 0.4461]], "relaxed_in": "r²SCAN+rVV10", "before_relaxation": {"source": "a measured one from the Crystallography Open Database", "space_group": "C2", "cell": {"a": 10.947, "b": 9.813, "c": 11.391, "beta": 100.19}, "sites": [["Zn", "2a", 0, 0, 0], ["Zn", "2a", 0, 0.423, 0], ["H", "4c", 0.0411, 0.8038, 0.3636], ["H", "4c", 0.099, 0.1164, 0.733], ["H", "4c", 0.1232, 0.6715, 0.0746], ["H", "4c", 0.1254, 0.3476, 0.8423], ["H", "4c", 0.1538, 0.5653, 0.1488], ["H", "4c", 0.1654, 0.21, 0.6855], ["H", "4c", 0.1881, 0.0385, 0.3124], ["H", "4c", 0.2029, 0.4251, 0.9213], ["C", "4c", 0.03, 0.75, 0.6464], ["C", "4c", 0.0464, 0.6632, 0.5575], ["C", "4c", 0.0863, 0.8485, 0.8495], ["C", "4c", 0.1172, 0.7612, 0.7535], ["C", "4c", 0.1532, 0.5806, 0.5734], ["C", "4c", 0.1734, 0.1953, 0.1301], ["C", "4c", 0.2226, 0.6823, 0.7669], ["C", "4c", 0.2406, 0.592, 0.6776], ["O", "4c", 0.0161, 0.949, 0.8253], ["O", "4c", 0.1005, 0.5912, 0.0892], ["O", "4c", 0.1099, 0.3017, 0.1272], ["O", "4c", 0.1277, 0.4152, 0.8888], ["O", "4c", 0.1289, 0.8208, 0.9549], ["O", "4c", 0.1508, 0.181, 0.753], ["O", "4c", 0.1541, 0.0986, 0.0567], ["I", "4c", 0.1827, 0.4424, 0.4422]]}}, "values": {"formation_energy_eV_per_atom": -0.684, "energy_above_hull_meV_per_atom": 155, "cohesive_energy_eV_per_atom": 4.82, "band_gap_eV": 3.48, "gap_is_direct": false, "least_direct_gap_eV": 3.51, "density_g_per_cm3": 2.37, "volume_Å3_per_atom": 11.46, "magnetic_order": "none", "formation_energy_with_spin_orbit_eV_per_atom": -0.684, "band_gap_with_spin_orbit_eV": 3.4, "least_direct_gap_with_spin_orbit_eV": 3.43, "covalent_groups_of_non_metals_per_formula_unit": {"C16H4I2O8": 1, "H2O": 6}, "dimensions_of_bonding": 3, "is_polar": true, "nearest_neighbours_Å": {"H–O": 0.96, "H–C": 1.08, "C–O": 1.24, "C–C": 1.39, "Zn–O": 1.98, "C–I": 2.1}, "neighbours": {"Zn1": "6 O (2 at 1.98, 2 at 2.09 and 2 at 2.30 Å)", "Zn2": "6 O (2 at 2.04, 2 at 2.10 and 2 at 2.12 Å) [ZnO₆ octahedron, angles 79 to 111°]", "H1 and H7": "1 C at 1.08 Å", "H2, H4, H5 and H8": "1 O at 0.97 to 0.98 Å, facing 1 O at 1.82 to 1.99 Å (O–H···O 150 to 174°)", "H3": "1 O at 0.98 Å, facing 1 O at 1.75 Å (O–H···O 168°)", "H6": "1 O at 0.96 Å, facing 1 I at 3.45 Å (O–H···I 149°, beyond van der Waals contact)", "C1 and C8": "1 H at 1.08 Å and 2 C at 1.39 Å (C–C–C 120 to 121°)", "C2, C4 and C7": "3 C at 1.39 to 1.50 Å", "C3 and C6": "2 O at 1.24 to 1.28 Å (120 to 126° apart) and 1 C at 1.48 to 1.50 Å", "C5": "2 C at 1.39 and 1.40 Å (121° apart) and 1 I at 2.10 Å", "O1, O3 and O5": "1 C at 1.24 to 1.28 Å and 1 Zn at 2.09 to 2.30 Å (C–O–Zn 85 to 134°)", "O2 and O4": "2 H at 0.97 to 0.98 Å (105 to 108° apart) and 1 Zn at 2.04 to 2.12 Å", "O6": "2 H at 0.96 and 0.98 Å (106° apart)", "O7": "1 C at 1.27 Å and 1 Zn at 1.98 Å (C–O–Zn 122°)", "I": "1 C at 2.10 Å"}, "shortest_distances_of_other_pairs_Å": {"Zn–C": 2.52}, "lowest_mixture_of_other_formulas": [{"formula": "H2O", "space_group": "R-3", "share_of_atoms": 0.48, "formation_energy_eV_per_atom": -1.067, "structure_is_from": "the Materials Project"}, {"formula": "C", "share_of_atoms": 0.27}, {"formula": "ZnCO3", "space_group": "R-3c", "share_of_atoms": 0.1, "formation_energy_eV_per_atom": -1.623, "structure_is_from": "the Materials Project"}, {"formula": "CO2", "space_group": "Pa-3", "share_of_atoms": 0.09, "formation_energy_eV_per_atom": -1.384, "structure_is_from": "the Materials Project"}, {"formula": "ZnI2", "space_group": "I4_1/acd", "share_of_atoms": 0.06, "formation_energy_eV_per_atom": -0.673, "structure_is_from": "the Materials Project"}], "energy_above_that_mixture_meV_per_atom": 155}, "measured": ["Measured at 295 K: a = 10.947 Å, b = 9.813 Å, c = 11.391 Å and β = 100.19° (Wang et al., Acta Crystallographica E, 2008; COD 2219374). The relaxed volume is 4.9% smaller. In the measured cell, the relaxed fractional coordinates put every atom but H within 0.24 Å of its measured place, and every H within 0.47 Å. A measured place of H is often rough, above all where it was found with X-rays, which hardly see H and put it too near the atom that it is bonded to."], "notes_on_the_results": {"notes": ["DFT reaches this structure both by itself and after a learned potential has taken the relaxation's first steps. No distortion of lower symmetry was looked for, except any that an order of spins or orbitals brings, so the crystal may be unstable against one.", "The formation energy is relative to hcp Zn, H₂ molecules, graphite, O₂ molecules and solid I₂.", "No moments survive from a start with parallel spins.", "The band gap is indirect, from the zone-boundary point k = (0, 0, 0.5) to the zone-boundary point k = (0.5, 0.5, −0.5). The least direct gap lies at the zone-boundary point k = (0, 0, 0.5). Here k is in the reciprocal axes of the conventional cell."]}, "run_times": {"relaxation_and_ground_state": ["The learned potential PET-MAD, first guess at the structure, which DFT may not use (50 atoms): 37 s on 4 vCPUs (AMD EPYC).", "r²SCAN+rVV10 single point, 3 runs (50 atoms): from 13 s (12 k-points) to 21 s (16 k-points, spin-polarised) on 16 vCPUs (AMD EPYC), summing to 54 s.", "r²SCAN+rVV10 relaxation, 4 runs (50 atoms): from 25 s (12 k-points, 10 steps) to 36 s (75 k-points, 2 steps) on 16 vCPUs (AMD EPYC), summing to 2.1 min.", "r²SCAN+rVV10 single point with band energies, 2 runs (50 atoms, 16 k-points): 28 s (bands at 28 k-points) and 33 s (bands at 55 k-points) on 16 vCPUs (AMD EPYC).", "r²SCAN+rVV10+SOC single point with band energies (50 atoms, 12 k-points, bands at 11 k-points): 45 s on 16 vCPUs (AMD EPYC).", "Together these used 78 vCPU-minutes."]}}